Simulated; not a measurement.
{"formula": "ZnGeAs2", "space_group": "I-42d", "property": "relaxed structure and ground state", "method": {"name": "vdW-DF2", "program": "VASP 6.6.1", "in_general": "The crystal is relaxed with density functional theory in VASP, a plane-wave PAW code, using vdW-DF2, a nonlocal van der Waals functional, with spin. DFT starts from a learned potential's guess (PET-MAD or PET-OMat) where that lies near the starting structure, and from the starting structure too where the guess goes far. A few collinear magnetic orders are tried wherever a moment survives, and the relaxation keeps the starting symmetry unless such an order lowers it. All this is at 0 K, for perfectly ordered crystals, without zero-point energy, spin–orbit coupling or a Hubbard U. VASP gives the energies, forces and stresses, and our own optimiser moves the atoms and the cell, with the stress corrected for the finite cutoff."}, "values": {"volume_Å3_per_atom": 25.8, "density_g_per_cm3": 4.63, "formation_energy_eV_per_atom": -0.176, "band_gap_eV": 0.0, "magnetic_order": "none"}, "structure": {"cell": {"a": 5.931, "c": 11.739}, "sites": [["Zn", "4a", 0, 0, 0], ["Ge", "4b", 0, 0, 0.5], ["As", "8d", 0.2498, 0.25, 0.125]], "relaxed_in": "vdW-DF2", "starting_structure": "a measured one from the Crystallography Open Database", "before_relaxation": {"space_group": "I-42d", "cell": {"a": 5.67, "c": 11.15}, "sites": [["Zn", "4a", 0, 0, 0], ["Ge", "4b", 0, 0, 0.5], ["As", "8d", 0.264, 0.25, 0.125]]}}, "measured": ["Measured at an unlisted temperature: a = 5.670 Å and c = 11.150 Å (Pfister, Acta Crystallographica 11, 221, 1958; COD 2310650). The relaxed volume is 15.2% larger. In the measured cell, the relaxed fractional coordinates put every atom within 0.09 Å of its measured place."], "notes_on_the_results": {"notes": ["Relaxed ZnGeAs₂: space group I-42d, 8 atoms in the primitive cell, 25.80 Å³ per atom, 4.63 g/cm³", "Neighbours: Zn has 4 As at 2.56 Å [ZnAs₄ tetrahedron]. Ge has 4 As at 2.56 Å [GeAs₄ tetrahedron]. As has 2 Zn at 2.56 Å and 2 Ge at 2.56 Å.", "Formation energy: −0.176 eV per atom, from hcp Zn (space group P6_3/mmc), Ge (space group Fd-3m) and grey As (space group R-3m).", "Magnetism: no moments survive from a start with parallel spins.", "Band gap (vdW-DF2): none, or under 0.05 eV, as the valence and conduction bands touch or nearly do. They are at most 0.01 eV apart, and the search goes no further. The density of states at the Fermi level, averaged over about 0.1 eV, is under 0.02 per eV per atom."]}, "run_times": {"this_calculation": ["VASP, vdW-DF2 single point, 2 runs (8 atoms): 29 s (32 k-points, spin-polarised, light settings) and 86 s (245 k-points) on 16 vCPUs (AMD EPYC).", "The learned potential PET-OMat, finite-difference Hessian to precondition DFT's relaxation (8 atoms): 10 s on 4 vCPUs (AMD EPYC).", "VASP, vdW-DF2 relaxation (8 atoms, 5×5×5 k-mesh, 3 steps): 94 s on 16 vCPUs (AMD EPYC).", "VASP, vdW-DF2 single point with band energies (8 atoms, 245 k-points, bands at 323 k-points): 5.0 min on 16 vCPUs (AMD EPYC).", "Together these used 2.3 vCPU-hours."]}}